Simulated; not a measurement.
{"material": "amorphous Ti₃₅Al₃₄Hf₃₁ oxide", "family": "amorphous high-κ oxides", "design": {"base": "Al", "second": "Ti", "second_percent": 35, "third": "Hf", "third_percent": 31, "fourth": null, "fourth_percent": 0, "nitrogen": 0}, "nominal_atomic_percent": {"Al": 12.01, "Hf": 10.95, "O": 64.66, "Ti": 12.37}, "method": "One cell of this glass, which learned potentials quenched from the melt and DFT then relaxed. One cell's values scatter about the glass's. Springs kept the hot anions from pairing. So fast a quench leaves more disorder than a real glass has, and the composition may really crystallise or unmix. VASP then calculated the cells in r²SCAN+rVV10 at one k-point, without spin. A cell counts as relaxed if no force is over 0.15 eV/Å. A learned potential proposes how the ions follow a strain or a field, and directions in which it slides are pinned. That can leave one cell's modulus a fifth too high. The moduli are Voigt's averages, an upper bound. Neighbours are counted within 1.32 times the cation's usual distance to its three nearest anions, and their means are over the cations. The mean bond length averages each kind of bond's median. The formation energy is from the elements' crystals and molecules, whose runs had their own cutoff and k-meshes, with no correction. The electrons' responses are plain r²SCAN's. The spectrum is of independent electrons on a finer mesh, with the empty bands raised by HSE06's shift. Tauc's line is fitted where α is 30,000 to 200,000 per cm, and no gap is given where it ends well below the cells' lowest transitions. The index is at 633 nm, from ε∞ in a finite field, with that spectrum's dispersion.", "check_against_measurements": {"summary": "Against measurements on dense films and bulk glasses of oxides and oxynitrides, this method's mean error, and its root-mean-square error in a change, were: density 1% low and 5% (45 cases); Young's modulus 18% low and 21% (29 cases); index 1% high and 3% (34 cases); dielectric constant κ 3% low and 37% (76 cases); Tauc gap 13% low and 23% (31 cases, and 1 with no value). Over amorphous materials of all sorts, they were 1% high and 2% for 50 bond lengths, and 1% high and 13% for 53 coordination numbers. No formation energy or thermal conductivity was compared.", "properties": {"density": {"bar": "met", "least_change_taken_as_resolved": "12%"}, "Young's modulus": {"bar": "missed, with an error in a change of 21% (23% among films), against a bar of 11% and 64% for predicting no change", "least_change_taken_as_resolved": "26%"}, "refractive index": {"bar": "missed, with an error in a change of 4.1% among films, against a bar of 3.5% and 19% for predicting no change", "least_change_taken_as_resolved": "7%"}, "dielectric constant κ": {"bar": "missed, with an error in a change of 37% (45% among films), against a bar of 15% and 90% for predicting no change", "least_change_taken_as_resolved": "57%"}, "Tauc gap": {"bar": "missed, with an error in a change of 23%, against a bar of 9% and 39% for predicting no change", "least_change_taken_as_resolved": "26%"}, "mean bond length": {"bar": "missed, with an error in a change of 2.7% among films, against a bar of 2% and 22% for predicting no change", "least_change_taken_as_resolved": "4%"}, "mean coordination number": {"bar": "missed, with an error in a change of 13% (15% among films), against a bar of 10% and 69% for predicting no change", "least_change_taken_as_resolved": "17%"}}}, "atoms_in_the_cell": {"Al": 12, "Hf": 11, "O": 64, "Ti": 12}, "density_g_per_cm3": 5.827, "youngs_modulus_gpa": 162.841, "mean_coordination": 5.771, "mean_bond_length_angstrom": 1.982, "formation_energy_ev_per_atom": -3.424, "static_dielectric_constant": 18.885, "refractive_index": 2.107, "tauc_gap_ev": 4.122, "bulk_modulus_gpa": 133.206, "shear_modulus_gpa": 62.812, "electronic_dielectric_constant": 4.264, "hse06_gap_between_levels_at_gamma_ev": 4.284, "failures": [], "structure_from_the_learned_potential": {"cubic_cell_side_angstrom": 10.357, "positions_angstrom": {"Al": [[1.557, 1.722, 0.829], [4.376, 2.387, 7.682], [0.973, 9.705, 10.297], [1.949, 10.001, 3.509], [2.818, 6.956, 4.035], [5.03, 8.915, 4.274], [8.784, 1.232, 1.001], [3.202, 0.423, 5.968], [1.229, 1.396, 8.236], [9.898, 8.126, 2.688], [6.901, 0.582, 8.892], [9.538, 3.084, 6.395]], "Hf": [[2.605, 4.258, 9.849], [2.059, 2.739, 3.673], [2.092, 7.317, 1.152], [10.232, 5.663, 4.692], [4.164, 9.748, 10.12], [4.991, 3.449, 5.051], [7.042, 5.236, 6.763], [0.08, 4.624, 1.652], [7.22, 6.302, 3.643], [10.028, 0.293, 5.374], [7.487, 5.459, 0.43]], "O": [[9.083, 7.358, 4.188], [7.759, 8.583, 7.761], [8.065, 10.176, 1.804], [2.497, 0.391, 0.107], [3.352, 6.122, 2.584], [2.835, 1.354, 7.522], [6.628, 2.267, 4.432], [9.251, 2.576, 2.083], [4.085, 3.099, 0.249], [5.534, 9.36, 5.979], [5.245, 1.387, 8.965], [5.087, 0.658, 1.212], [5.527, 6.585, 7.511], [8.332, 4.599, 4.861], [0.033, 0.774, 0.523], [5.891, 5.133, 4.724], [9.157, 2.151, 4.851], [0.044, 8.875, 6.383], [4.169, 7.473, 5.012], [6.454, 4.074, 9.937], [9.351, 4.896, 10.244], [1.682, 1.049, 4.981], [8.198, 9.8, 5.299], [1.903, 1.081, 2.488], [4.1, 2.545, 3.366], [6.108, 5.414, 2.038], [1.363, 5.618, 0.427], [2.667, 6.741, 7.427], [0.433, 8.542, 1.15], [7.696, 6.148, 8.713], [4.099, 8.345, 1.159], [6.642, 2.606, 2.011], [3.593, 10.04, 4.287], [2.769, 9.185, 6.746], [0.488, 4.023, 3.605], [7.12, 7.043, 5.591], [7.263, 0.943, 7.234], [3.001, 3.82, 5.288], [0.747, 10.048, 8.573], [6.094, 10.272, 3.681], [1.741, 6.199, 5.176], [2.254, 8.414, 9.715], [7.659, 1.603, 10.068], [3.831, 5.902, 0.051], [2.191, 8.288, 3.07], [1.068, 4.876, 8.333], [6.551, 9.487, 9.947], [8.602, 4.059, 7.516], [8.448, 4.935, 2.433], [0.056, 7.294, 8.66], [0.54, 4.167, 6.061], [1.748, 3.362, 1.563], [3.357, 3.937, 7.94], [4.753, 8.703, 8.47], [0.42, 6.426, 2.647], [10.299, 1.633, 7.057], [5.949, 7.873, 2.997], [4.71, 1.517, 6.044], [0.131, 9.658, 3.649], [1.404, 2.556, 9.556], [9.374, 6.339, 6.573], [5.714, 3.673, 6.958], [8.284, 7.577, 1.809], [6.325, 7.176, 0.233]], "Ti": [[4.098, 7.767, 6.915], [8.556, 8.078, 6.168], [6.467, 7.745, 8.729], [6.554, 0.471, 5.682], [1.271, 8.383, 7.83], [5.481, 1.387, 2.823], [5.786, 2.554, 0.215], [6.978, 8.839, 1.497], [2.134, 4.907, 6.76], [4.782, 6.516, 1.422], [8.159, 3.13, 3.479], [9.705, 5.61, 8.429]]}}, "structure_relaxed_by_dft": {"cubic_cell_side_angstrom": 10.346, "positions_angstrom": {"Al": [[1.551, 1.717, 0.835], [4.368, 2.377, 7.669], [0.971, 9.689, 10.282], [1.935, 9.985, 3.512], [2.811, 6.946, 4.026], [5.018, 8.91, 4.276], [8.773, 1.229, 1.0], [3.19, 0.421, 5.961], [1.226, 1.398, 8.23], [9.889, 8.111, 2.683], [6.905, 0.581, 8.866], [9.519, 3.07, 6.408]], "Hf": [[2.606, 4.255, 9.833], [2.053, 2.737, 3.666], [2.084, 7.305, 1.141], [10.215, 5.655, 4.692], [4.158, 9.743, 10.103], [4.985, 3.443, 5.038], [7.022, 5.215, 6.772], [0.078, 4.615, 1.654], [7.206, 6.3, 3.649], [10.009, 0.299, 5.369], [7.491, 5.473, 0.445]], "O": [[9.061, 7.356, 4.181], [7.757, 8.59, 7.746], [8.027, 10.177, 1.811], [2.493, 0.386, 0.122], [3.343, 6.11, 2.575], [2.826, 1.354, 7.509], [6.629, 2.282, 4.42], [9.227, 2.58, 2.073], [4.09, 3.087, 0.229], [5.529, 9.332, 5.99], [5.245, 1.369, 8.946], [5.079, 0.638, 1.205], [5.53, 6.574, 7.515], [8.32, 4.602, 4.862], [0.027, 0.766, 0.517], [5.884, 5.124, 4.715], [9.142, 2.152, 4.856], [0.059, 8.875, 6.373], [4.167, 7.46, 4.999], [6.467, 4.079, 9.931], [9.347, 4.9, 10.241], [1.673, 1.041, 4.982], [8.185, 9.782, 5.29], [1.88, 1.076, 2.494], [4.097, 2.538, 3.357], [6.101, 5.432, 2.04], [1.365, 5.601, 0.431], [2.677, 6.73, 7.414], [0.419, 8.524, 1.138], [7.701, 6.153, 8.71], [4.087, 8.33, 1.155], [6.627, 2.613, 1.994], [3.571, 10.012, 4.295], [2.775, 9.176, 6.755], [0.473, 4.01, 3.606], [7.116, 7.017, 5.609], [7.266, 0.965, 7.215], [2.998, 3.821, 5.272], [0.755, 10.037, 8.559], [6.061, 10.296, 3.72], [1.737, 6.186, 5.164], [2.252, 8.402, 9.695], [7.655, 1.598, 10.052], [3.828, 5.899, 0.026], [2.178, 8.275, 3.062], [1.073, 4.882, 8.326], [6.563, 9.475, 9.927], [8.59, 4.063, 7.511], [8.435, 4.934, 2.441], [0.062, 7.292, 8.659], [0.535, 4.147, 6.058], [1.751, 3.356, 1.571], [3.347, 3.921, 7.924], [4.759, 8.688, 8.465], [0.411, 6.416, 2.652], [10.277, 1.618, 7.057], [5.97, 7.905, 3.004], [4.704, 1.507, 6.027], [0.12, 9.639, 3.646], [1.403, 2.555, 9.552], [9.388, 6.343, 6.563], [5.696, 3.657, 6.953], [8.286, 7.549, 1.782], [6.312, 7.175, 0.234]], "Ti": [[4.118, 7.755, 6.909], [8.556, 8.068, 6.153], [6.479, 7.747, 8.725], [6.539, 0.467, 5.673], [1.287, 8.377, 7.809], [5.472, 1.391, 2.799], [5.797, 2.557, 0.198], [6.985, 8.809, 1.475], [2.125, 4.897, 6.748], [4.764, 6.509, 1.4], [8.149, 3.133, 3.492], [9.702, 5.62, 8.433]]}}, "run_times": ["melt and quench on the learned potential PET-MAD-S 1.6 (with VASP's single points, to correct its pressure), 6 runs (99 to 102 atoms): 3,635 to 12,279 s each on 4 vCPUs (AMD EPYC, Intel Xeon).", "r²SCAN+rVV10 relaxation in VASP, 6 runs (99 to 102 atoms): 339 to 2,996 s each on 16 vCPUs (AMD EPYC, Intel Xeon).", "r²SCAN response to a field in VASP, 4 runs (99 to 102 atoms): 1,204 to 2,258 s each on 16 vCPUs (AMD EPYC, Intel Xeon).", "r²SCAN+rVV10 force constants in VASP, 4 runs (99 to 102 atoms): 732 to 1,026 s each on 16 vCPUs (AMD EPYC).", "r²SCAN+rVV10 elastic constants in VASP, 6 runs (99 to 102 atoms): 753 to 1,406 s each on 16 vCPUs (AMD EPYC, Intel Xeon).", "HSE06 levels in VASP, 4 runs (99 to 102 atoms): 154 to 388 s each on 16 vCPUs (AMD EPYC, Intel Xeon).", "r²SCAN optical spectrum in VASP, 4 runs (99 to 102 atoms): 521 to 1,048 s each on 16 vCPUs (AMD EPYC, Intel Xeon)."]}